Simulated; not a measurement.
{"formula": "Mg3Mn2Al18", "space_group": "Fd-3m", "property": "surface energy and work function", "of": {"face": "(1 0 0)", "terminations": ["Mg (out of MgAl4), with 4 Al at 0.96 Å beneath it as cut", "2 Al, with 4 Al (out of MgAl4) at 0.71 Å and 2 Al at 1.41 Å beneath it as cut"]}, "method": {"name": "r²SCAN on a slab", "program": "dft", "known_error": "In our r²SCAN tests on four faces of Fe and Ni, work functions were 0.25 to 1.0 eV too low, and Fe's mean surface energy matched measurement; other magnets' are untested."}, "notes": ["The slab was started in the crystal's magnetic order, and no other was tried at the face.", "The surface stress is rough: in our test on one face of a metal, it went from 0.8 to 1.9 N/m with the mesh and the thickness.", "The moments are sizes, for each element's outermost atoms, however deep those lie. Each is within a sphere whose radius is about 0.4 of its atom's shortest bond, so a change in that bond at the face changes the value by that alone.", "The cut isn't flat, but goes round some atoms.", "The cut breaks 25.1 Al–Al (2.70 to 2.89 Å), 19.3 Mg–Al (3.09 to 3.20 Å), 5.8 Mn–Al (2.55 to 2.77 Å) and 1.9 Mg–Mg (3.12 Å) bonds per nm², for the two new faces together.", "The slab's two sides differ, so its energy and stress are their means, and any pair of numbers is in the order of the terminations.", "The slab is bare and stoichiometric. A learned potential (PET-OMat) chose its cut and starting positions, from which r²SCAN relaxed it, with its middle held. A reconstruction may have been missed, and no other thickness was tried.", "The remaining notes are on the crystal's structure and ground state.", "r²SCAN can give a metal moments that are too large, or that the real one lacks, and can choose the wrong order."], "values": {"mean_surface_energy_J_per_m2": 1.04, "work_function_eV": [4.01, 4.37], "mean_tensile_surface_stress_averaged_over_directions_N_per_m": 2.2, "outer_atoms_move_out_from_slab_middle_A": [{"Mg": -0.27}, {"Al": 0.01}], "moment_within_spheres_of_topmost_atoms_μB": [{"Mn": 2.89}, {"Mn": 2.04}], "their_moment_within_spheres_in_the_crystal_μB": [{"Mn": 2.29}, {"Mn": 2.29}]}, "structure": {"origin_choice": 2, "cell": {"a": 14.394}, "sites": [["Mg", "8a", 0.125, 0.125, 0.125], ["Mg", "16c", 0, 0, 0], ["Mn", "16d", 0.5, 0.5, 0.5], ["Al", "48f", 0.488, 0.125, 0.125], ["Al", "96g", 0.0582, 0.0582, 0.326]], "relaxed_in": "r²SCAN", "starting_structure": "a calculated one from the Materials Project", "slab": {"atoms": 92, "thickness_A": 14.4, "surface_cell": {"a": 10.18, "b": 10.18, "gamma": 90.0}}}, "ground_state": {"method": "r²SCAN", "program": "dft", "energy_above_hull_meV_per_atom": 0, "magnetic_order": "ferromagnetic"}, "notes_on_the_results": {"notes": ["Another cut of this face gives 1.04 J/m², as the mean of its two sides."]}, "run_times": {"this_property": ["The learned potential PET-OMat, first guess at the structure, which DFT may not use (46 atoms): 7 s on 4 vCPUs (Intel Xeon).", "The learned potential PET-OMat, screening and relaxations of candidate slabs, 4 runs: from 55 s (at most 96 atoms, 1 face) to 4.0 min (at most 200 atoms, 5 faces) on 16 vCPUs, summing to 8.2 min.", "r²SCAN relaxation in a fixed cell, 6 runs (92 atoms, spin-polarised, cell with vacuum, 5 steps): from 1.9 min (16 k-points) to 5.0 min (12 k-points) on 16 vCPUs (AMD EPYC), summing to 18 min.", "r²SCAN single point, 9 runs (spin-polarised): from 2.0 min (46 atoms, 288 k-points) to 4.9 min (92 atoms, 24 k-points, cell with vacuum) on 16 vCPUs (AMD EPYC), summing to 29 min.", "Together these used 15 vCPU-hours.", "These runs were for 6 cuts of its faces together."]}}